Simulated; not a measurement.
{"material": "amorphous SiO₂/largely crystalline HfO₂ with an oxide layer of 75% Y and 25% B", "family": "dipole layers between amorphous silica and largely crystalline hafnia", "design": {"dopant": "Y", "codopant": "B", "share": 25}, "added_cations_1e14_per_cm2": {"B": 1.81, "Y": 5.44}, "method": "Learned potentials made this structure. NEP89 quenched the two films, and PET-MAD relaxed them, and then, with every mass set to 25 u, melted the middle of the stack at 5000 K, held it at 3200 K for 4.5 ps, cooled it to 1400 K in 9 ps and then to 100 K, and relaxed it. r²SCAN at 500 eV (PAW, Γ point, dipole correction) then relaxed it for up to 12 steps, towards 0.12 eV/Å. Atoms tagged 0 stayed where the potentials put them, and those tagged 2 moved as one body. The undoped stacks' and crystalline oxides' values were calculated beforehand in the DFT code, with the same PAW files. A threshold shift is the vacuum step of a blank, which is the same stack with a layer of HfO₂, less this stack's.", "check_against_measurements": "This method missed its check: for six elements, differences between mean shifts were 0.32 V off, where 0.25 was allowed and predicting no change gives 0.44. That supports a large change's direction, and not its size. The other quantities are unchecked. No measured shift was compared for B. Measured with Y alone, in other stacks: −0.14 V for 0.1 nm of its oxide, and −0.22 V for 0.7 nm (Zheng et al., IEEE Transactions on Electron Devices, 2022).", "limits": "There is no silicon channel, gate metal or fixed charge, and the layer was put at the interface by hand. The potentials have no explicit long-range electrostatics. PET-MAD's energies favour large dipoles more than r²SCAN's do, so it probably exaggerates differences between layers. The slab's free faces can set its gap. The melt's height is fixed by an assumed volume for each oxide, which the added thickness mostly repeats.", "note": "This is one small glass. Its step scatters from glass to glass by 0.6 to 1.2 V, depending on the layer, so only the mean of many is a prediction. A state's shares are as the DFT code divides it among the atoms, and another division would give other shares.", "zero_of_the_shifts": "The blank only adds HfO₂ to HfO₂, which should shift nothing, yet its vacuum step lies 0.26 ± 0.05 V from that of the stack with no layer, for an unknown cause. So the zero of these shifts is unsure by about that much, and those from the blank were mostly more negative than the measured ones.", "threshold_shift_of_all_cells_V": {"mean": -0.289, "standard_error": 0.069, "cells": 127, "mean_from_the_stack_with_no_layer": -0.021}, "r2SCAN": {"vacuum_step_hafnia_less_silica_eV": -1.534, "slab_gap_eV": 3.918, "highest_filled_state_shares": {"O": 0.95, "Si": 0.03, "Hf": 0.0, "Y": 0.02, "B": 0.0}, "lowest_empty_state_shares": {"O": 0.41, "Si": 0.0, "Hf": 0.58, "Y": 0.0, "B": 0.0}, "threshold_shift_V": -0.01, "largest_force_left_eV_per_angstrom": 0.109, "dopants": {"B": {"effective_coordination_number": 2.97, "oxygen_bond_angstrom": 1.371, "share_of_its_oxygens_on_Si": 0.0, "share_of_its_oxygens_on_Hf": 0.5}, "Y": {"effective_coordination_number": 5.26, "oxygen_bond_angstrom": 2.272, "share_of_its_oxygens_on_Si": 0.54, "share_of_its_oxygens_on_Hf": 0.5}}, "Si_O_Si_bridges": 41, "oxygens_on_one_Si": 14, "O_O_bonds": 0}, "structure_from_the_learned_potentials": {"cell_angstrom": [10.5, 10.5, 29.0], "elements": "O Si Si Si O O O Si O O O O O O O Si O O Si Si O O Si O O Si O O Si O Si O Si O Si O O O Si O O O O O Si Si O O O Si O O O O Si O O Si O O O O O Si O Si O Si Si Si O O O O O Hf O Hf O O Hf Hf Hf Hf Hf O O O Hf O O O O Hf O Hf O O O O O O O O O O O O O Hf O Hf Hf O Hf Hf O O O O Hf Hf O O O Hf O O Hf O Hf Hf Hf O O O Hf O O O O Hf O O O O O O O O Y O B Y Y Y O O Y O Y O B O", "tags": "11101010011010101100010010001110100001111110111101101010100001010011101011112111111121212122222122121222122212212221111121112221112222112212212111111111111111111111", "positions_angstrom": [[1.859, 8.233, 13.005], [6.52, 8.444, 10.329], [3.312, 7.8, 13.668], [6.634, 8.382, 7.398], [6.247, 4.702, 13.768], [3.826, 2.789, 8.712], [7.852, 8.95, 11.074], [9.465, 2.589, 8.165], [0.504, 2.255, 7.701], [6.778, 0.554, 18.043], [1.134, 6.173, 10.143], [0.215, 10.23, 7.659], [6.278, 6.804, 10.382], [9.564, 5.928, 5.978], [5.301, 9.197, 11.084], [0.152, 10.073, 6.023], [3.009, 4.763, 10.146], [5.233, 4.084, 10.884], [8.408, 1.641, 5.728], [4.251, 2.934, 7.173], [5.741, 6.997, 7.399], [4.567, 0.782, 12.603], [5.97, 5.375, 7.32], [7.142, 5.053, 6.256], [7.571, 4.713, 11.401], [5.689, 0.572, 5.99], [8.088, 7.968, 6.854], [10.138, 7.206, 8.288], [0.044, 2.146, 10.621], [0.623, 3.641, 10.406], [6.418, 5.156, 10.36], [8.391, 1.663, 7.363], [3.894, 3.449, 10.167], [6.766, 9.087, 8.84], [2.854, 0.858, 6.036], [1.548, 0.157, 5.364], [4.211, 0.313, 5.32], [1.053, 1.049, 9.882], [0.148, 7.367, 9.853], [3.823, 6.242, 17.685], [8.228, 7.563, 13.347], [2.002, 0.123, 12.144], [1.73, 4.682, 12.491], [4.683, 4.481, 6.873], [1.131, 9.256, 11.948], [3.07, 1.323, 12.397], [5.454, 2.226, 16.357], [9.204, 2.182, 9.703], [3.076, 2.492, 6.111], [7.51, 4.047, 12.944], [9.507, 7.127, 10.982], [6.43, 4.784, 8.756], [0.974, 8.715, 10.399], [9.149, 4.119, 7.769], [8.874, 8.176, 12.047], [2.651, 0.53, 7.646], [3.824, 6.415, 13.132], [9.586, 7.378, 6.755], [9.504, 0.503, 5.33], [8.792, 3.213, 5.33], [6.974, 1.133, 5.14], [3.232, 2.394, 11.194], [6.045, 9.573, 6.485], [5.367, 9.86, 12.588], [5.433, 1.809, 7.027], [8.686, 4.574, 6.275], [10.255, 1.866, 12.157], [6.136, 0.77, 16.548], [1.583, 4.846, 10.887], [1.196, 0.878, 8.28], [6.794, 10.07, 13.194], [10.424, 8.464, 5.858], [8.306, 7.818, 17.001], [10.268, 6.569, 15.238], [6.006, 5.55, 18.945], [8.665, 9.983, 17.194], [10.126, 1.3, 22.045], [4.012, 5.689, 19.611], [3.733, 4.222, 15.778], [8.481, 7.653, 20.122], [5.419, 4.624, 17.021], [10.228, 8.968, 19.775], [0.216, 4.525, 19.968], [6.482, 9.77, 19.68], [6.626, 5.079, 23.434], [1.388, 7.86, 20.233], [4.877, 9.031, 23.798], [4.447, 7.607, 20.208], [4.877, 7.663, 22.328], [10.038, 9.348, 12.454], [3.121, 3.829, 21.848], [6.625, 6.547, 22.039], [10.129, 3.828, 21.851], [10.125, 5.078, 23.436], [3.124, 1.299, 22.042], [7.637, 6.687, 18.548], [4.873, 3.782, 23.798], [1.378, 9.028, 23.8], [4.09, 3.934, 18.454], [10.125, 6.547, 22.043], [8.545, 10.064, 19.365], [1.378, 3.781, 23.81], [1.375, 0.97, 23.86], [8.375, 0.974, 23.859], [0.194, 3.626, 18.134], [8.372, 6.226, 23.857], [6.633, 3.826, 21.85], [4.877, 0.972, 23.852], [6.137, 8.372, 18.35], [4.876, 2.413, 22.327], [6.633, 9.076, 21.844], [2.315, 4.44, 17.338], [1.375, 7.662, 22.325], [1.374, 6.224, 23.857], [8.376, 7.665, 22.326], [0.873, 1.589, 18.585], [2.254, 2.268, 17.361], [9.564, 1.391, 17.644], [10.481, 9.176, 17.833], [1.341, 10.449, 19.688], [10.126, 10.325, 23.431], [3.057, 9.229, 19.743], [1.996, 5.208, 19.418], [1.154, 2.668, 20.23], [3.127, 6.548, 22.043], [6.628, 10.328, 23.43], [10.128, 9.077, 21.844], [9.049, 5.25, 19.033], [8.655, 3.225, 18.213], [8.558, 2.742, 20.055], [1.375, 2.415, 22.334], [8.378, 2.417, 22.332], [3.125, 10.324, 23.429], [8.381, 3.782, 23.809], [4.938, 10.171, 16.256], [9.886, 9.888, 15.422], [3.124, 5.077, 23.434], [6.629, 1.299, 22.04], [4.651, 10.444, 19.87], [4.877, 6.224, 23.86], [8.379, 9.031, 23.801], [4.597, 8.04, 16.797], [3.125, 9.076, 21.843], [3.006, 8.789, 17.807], [1.223, 6.201, 17.021], [1.626, 0.071, 15.622], [0.946, 4.42, 15.592], [10.405, 1.603, 14.793], [7.452, 4.338, 17.003], [5.9, 6.503, 16.19], [7.986, 6.322, 14.996], [4.418, 8.947, 13.521], [0.567, 5.714, 15.902], [4.04, 4.426, 13.51], [3.397, 1.454, 15.73], [0.256, 3.495, 13.67], [3.133, 7.79, 15.31], [7.553, 2.458, 12.983], [1.101, 8.354, 16.177], [7.512, 0.462, 15.722], [8.53, 0.685, 13.574], [2.768, 2.242, 13.724], [0.338, 0.424, 15.28], [8.845, 4.602, 13.744]]}, "structure_after_r2SCAN": {"cell_angstrom": [10.5, 10.5, 29.0], "elements": "O Si Si Si O O O Si O O O O O O O Si O O Si Si O O Si O O Si O O Si O Si O Si O Si O O O Si O O O O O Si Si O O O Si O O O O Si O O Si O O O O O Si O Si O Si Si Si O O O O O Hf O Hf O O Hf Hf Hf Hf Hf O O O Hf O O O O Hf O Hf O O O O O O O O O O O O O Hf O Hf Hf O Hf Hf O O O O Hf Hf O O O Hf O O Hf O Hf Hf Hf O O O Hf O O O O Hf O O O O O O O O Y O B Y Y Y O O Y O Y O B O", "tags": "11101010011010101100010010001110100001111110111101101010100001010011101011112111111121212122222122121222122212212221111121112221112222112212212111111111111111111111", "positions_angstrom": [[1.956, 8.16, 12.869], [6.552, 8.463, 10.336], [3.395, 7.73, 13.553], [6.634, 8.382, 7.398], [6.337, 4.672, 13.716], [3.826, 2.789, 8.712], [7.91, 8.955, 11.048], [9.465, 2.589, 8.165], [0.504, 2.255, 7.701], [6.79, 0.507, 17.91], [1.152, 6.145, 10.104], [0.215, 10.23, 7.659], [6.315, 6.821, 10.388], [9.564, 5.928, 5.978], [5.335, 9.224, 11.091], [0.152, 10.073, 6.023], [3.008, 4.724, 10.106], [5.237, 4.126, 10.894], [8.408, 1.641, 5.728], [4.251, 2.934, 7.173], [5.741, 6.997, 7.399], [4.566, 0.759, 12.716], [5.97, 5.375, 7.32], [7.142, 5.053, 6.256], [7.612, 4.689, 11.339], [5.689, 0.572, 5.99], [8.088, 7.968, 6.854], [10.138, 7.206, 8.288], [0.036, 2.114, 10.634], [0.623, 3.625, 10.588], [6.442, 5.177, 10.351], [8.391, 1.663, 7.363], [3.931, 3.443, 10.158], [6.766, 9.087, 8.84], [2.854, 0.858, 6.036], [1.548, 0.157, 5.364], [4.211, 0.313, 5.32], [1.066, 1.061, 9.878], [0.174, 7.35, 9.827], [3.861, 6.22, 17.545], [8.251, 7.526, 13.293], [2.052, 0.081, 12.076], [1.858, 4.759, 12.502], [4.683, 4.481, 6.873], [1.187, 9.211, 11.882], [3.088, 1.293, 12.368], [5.487, 2.212, 16.232], [9.215, 2.205, 9.704], [3.076, 2.492, 6.111], [7.567, 3.985, 12.863], [9.546, 7.101, 10.96], [6.43, 4.784, 8.756], [1.013, 8.696, 10.33], [9.149, 4.119, 7.769], [8.919, 8.153, 12.018], [2.651, 0.53, 7.646], [4.001, 6.413, 12.937], [9.586, 7.378, 6.755], [9.504, 0.503, 5.33], [8.792, 3.213, 5.33], [6.974, 1.133, 5.14], [3.321, 2.35, 11.17], [6.045, 9.573, 6.485], [5.406, 9.851, 12.609], [5.433, 1.809, 7.027], [8.686, 4.574, 6.275], [10.229, 1.748, 12.143], [6.166, 0.755, 16.418], [1.625, 4.864, 10.907], [1.196, 0.878, 8.28], [6.843, 10.052, 13.172], [10.424, 8.464, 5.858], [8.318, 7.808, 16.871], [10.288, 6.536, 15.13], [6.048, 5.518, 18.8], [8.685, 9.952, 17.063], [10.123, 1.304, 21.889], [4.064, 5.668, 19.444], [3.777, 4.205, 15.633], [8.469, 7.633, 19.981], [5.465, 4.576, 16.87], [10.243, 8.962, 19.619], [0.255, 4.525, 19.813], [6.471, 9.712, 19.521], [6.623, 5.084, 23.277], [1.384, 7.835, 20.084], [4.874, 9.036, 23.642], [4.467, 7.601, 20.056], [4.874, 7.668, 22.171], [10.114, 9.287, 12.42], [3.118, 3.833, 21.691], [6.623, 6.551, 21.883], [10.126, 3.833, 21.694], [10.122, 5.082, 23.28], [3.121, 1.304, 21.886], [7.671, 6.661, 18.405], [4.87, 3.786, 23.642], [1.375, 9.032, 23.643], [4.136, 3.908, 18.307], [10.122, 6.552, 21.887], [8.547, 10.018, 19.219], [1.375, 3.785, 23.654], [1.372, 0.975, 23.704], [8.373, 0.978, 23.703], [0.228, 3.602, 17.995], [8.369, 6.23, 23.701], [6.63, 3.831, 21.694], [4.874, 0.976, 23.696], [6.133, 8.323, 18.187], [4.873, 2.417, 22.17], [6.63, 9.08, 21.688], [2.359, 4.424, 17.198], [1.372, 7.667, 22.168], [1.372, 6.229, 23.701], [8.373, 7.669, 22.169], [0.915, 1.586, 18.437], [2.302, 2.252, 17.224], [9.605, 1.354, 17.541], [10.506, 9.132, 17.686], [1.358, 10.425, 19.528], [10.123, 10.329, 23.274], [3.071, 9.2, 19.574], [2.045, 5.173, 19.268], [1.164, 2.663, 20.084], [3.124, 6.553, 21.887], [6.625, 10.332, 23.273], [10.125, 9.081, 21.687], [9.09, 5.232, 18.867], [8.689, 3.198, 18.071], [8.558, 2.732, 19.908], [1.372, 2.42, 22.178], [8.375, 2.421, 22.176], [3.122, 10.328, 23.273], [8.378, 3.787, 23.652], [4.968, 10.16, 16.117], [9.935, 9.876, 15.3], [3.122, 5.081, 23.278], [6.626, 1.303, 21.883], [4.653, 10.421, 19.693], [4.874, 6.229, 23.704], [8.376, 9.035, 23.644], [4.637, 7.994, 16.634], [3.122, 9.08, 21.686], [3.033, 8.749, 17.642], [1.251, 6.177, 16.906], [1.686, 0.021, 15.484], [0.972, 4.396, 15.481], [10.471, 1.6, 14.746], [7.5, 4.302, 16.841], [5.934, 6.456, 16.053], [8.013, 6.225, 14.897], [4.49, 8.901, 13.536], [0.591, 5.686, 15.792], [4.119, 4.43, 13.394], [3.429, 1.424, 15.596], [0.378, 3.435, 13.571], [3.147, 7.64, 15.176], [7.516, 2.399, 12.854], [1.135, 8.312, 16.036], [7.555, 0.481, 15.611], [8.582, 0.68, 13.503], [2.693, 2.246, 13.639], [0.393, 0.398, 15.176], [8.924, 4.493, 13.646]]}, "run_times": ["melt and quench of 2 cells with the learned potential PET-MAD, 64 runs (164 atoms): 1,966 to 5,581 s each on 4 vCPUs (AMD EPYC, Intel Xeon).", "r²SCAN relaxation, 127 runs (164 atoms): 121 to 955 s each on 16 vCPUs (AMD EPYC, Intel Xeon).", "HSE06 single point, 4 runs (164 atoms): 541 to 671 s each on 16 vCPUs (AMD EPYC)."]}